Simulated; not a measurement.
{"formula": "Cd2GeP4", "space_group": "Pnma", "property": "electric field gradients and quadrupole couplings", "method": {"name": "r²SCAN", "program": "dft", "known_error": "In our tests on 74 crystals, 83 quadrupole couplings of various elements lay typically 10% from the measured ones, and within 25% four times in five, though small ones can be far off."}, "notes": ["The gradients are for atoms at rest. Vzz is the tensor's principal value of largest size. A coupling is the size of eQVzz/h, for the isotope's tabulated quadrupole moment Q (Stone, IAEA, INDC(NDS)-0833, 2021). A site's number counts its element's sites in the structure's order."], "caution": "Some of these results are doubtful; see the notes after them.", "values": {"sites": {"Cd": {"Vzz_1e21_V_per_m2": 11.4, "asymmetry": 0.06}, "Ge": {"Vzz_1e21_V_per_m2": -2.28, "asymmetry": 0.38, "Vzz_axis": "towards a neighbouring P", "isotope": "73Ge", "quadrupole_coupling_size_MHz": 10.8, "highest_NQR_line_MHz": 1.78}, "P1": {"Vzz_1e21_V_per_m2": -7.82, "asymmetry": 0.39}, "P2": {"Vzz_1e21_V_per_m2": 5.87, "asymmetry": 0.89}, "P3": {"Vzz_1e21_V_per_m2": -6.78, "asymmetry": 0.81}}}, "structure": {"cell": {"a": 7.056, "b": 7.043, "c": 12.35}, "sites": [["Cd", "8d", 0.0914, 0.0185, 0.1331], ["Ge", "4c", 0.418, 0.25, 0.9206], ["P", "4c", 0.0959, 0.25, 0.4168], ["P", "4c", 0.0992, 0.25, 0.9621], ["P", "8d", 0.0433, 0.5151, 0.6708]], "relaxed_in": "r²SCAN", "starting_structure": "a guess, made by putting other elements into another crystal's structure, and relaxing or resizing it with learned potentials"}, "ground_state": {"method": "r²SCAN", "program": "dft", "energy_above_hull_meV_per_atom": 31, "magnetic_order": "none"}, "notes_on_the_results": {"notes": ["By Löwdin's projections, Ge's p orbital along the axis of Vzz holds 0.82 electrons, and the two across it 0.81 each on average. These counts move charge from anions to cations, so they compare only between sites with like neighbours, and to about 0.03 electron. In our tests an imbalance of under 0.2 electron followed the gradient poorly.", "Where the asymmetry is near 1, Vzz's sign and axis say little.", "The remaining notes are on the crystal's structure and ground state.", "At its size, the gap in r²SCAN is typically 20 to 40% too narrow, by our tests, and can be under half the real one."]}, "run_times": {"this_property": ["r²SCAN single point with electric field gradients (28 atoms, 64 k-points): 12 s on 16 vCPUs (AMD EPYC).", "r²SCAN single point (28 atoms, 64 k-points): 18 s on 16 vCPUs (AMD EPYC).", "Together these used 8.0 vCPU-minutes."]}}